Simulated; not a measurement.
{"formula": "NbFeNiAl", "space_group": "F-43m", "property": "Bader charges", "method": {"name": "r²SCAN, with Bader's analysis of the density", "program": "our DFT code", "known_error": "In our tests on over 100 crystals, our DFT code's and VASP's mean charges of an element differed by 0.01 e in the median, and by about 0.3 e at most, in perchlorates, where our DFT code's match a calculation with all the electrons."}, "notes": ["A Bader charge is not an oxidation state: in a salt it's usually smaller, and in an alloy it also counts how the atoms share the space.", "Our own script averages the atoms' charges, and gives any maximum of the density on a bond between two like atoms of a non-metal or metalloid to those atoms.", "Electrons between the atoms, as in an electride, count as an atom's unless the density has a maximum there.", "The remaining notes are on the crystal's structure and ground state.", "r²SCAN puts the magnetic metals Cr, Fe and Co too low in energy beside many of their compounds, so one that has been made can seem unstable, most of all where that element is among its competing phases.", "r²SCAN can give a metal moments that are too large, or that the real one lacks, and can choose the wrong order."], "caution": "The crystal's structure or ground state is in some doubt; see the notes after the results.", "structure": {"cell": {"a": 5.962}, "sites": [["Nb", "4a", 0, 0, 0], ["Fe", "4c", 0.25, 0.25, 0.25], ["Ni", "4d", 0.75, 0.75, 0.75], ["Al", "4b", 0.5, 0.5, 0.5]], "relaxed_in": "r²SCAN", "starting_structure": "a calculated one from the Open Quantum Materials Database"}, "values": {"mean_charges_e": {"Nb": 0.99, "Fe": -1.21, "Ni": -1.23, "Al": 1.45}, "mean_basin_volumes_Å3": {"Nb": 13.6, "Fe": 16.1, "Ni": 15.6, "Al": 7.7}}, "ground_state": {"method": "r²SCAN", "program": "our DFT code", "energy_above_hull_meV_per_atom": 39, "magnetic_order": "ferromagnetic", "kind_of_order_is_decided_in_this_method": false}, "notes_on_the_results": {"notes": ["The remaining notes are on the crystal's structure and ground state.", "The magnetic order is undecided, since the lowest states are too close to rank with confidence."]}, "run_times": {"this_property": ["Our DFT code, r²SCAN single point with Bader charges (4 atoms, 16×16×16 k-mesh, spin-polarised): 70 s on 4 vCPUs (Intel Xeon)."]}}